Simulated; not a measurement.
{"formula": "K4BaH6", "space_group": "Cmcm", "property": "refractive index and optical absorption", "method": {"name": "r²SCAN by independent particles, moved to HSE06's gap, without excitons, local fields, phonons or spin–orbit coupling", "program": "dft", "known_error": "In our tests on 54 crystals with direct gaps over 1.2 eV, it missed the refractive index measured below the gap by 3% on average, while Abbe numbers were about a quarter too high, and absorption near the edge was often only half the measured."}, "notes": ["The onsets share the error of HSE06's gap. In our tests on 150 semiconductors to which it gave 1 to 4 eV, HSE06 missed the measured gap by 0.3 eV on average, and was up to about 1 eV too narrow in ionic ones.", "The remaining notes are on the crystal's structure and ground state.", "The gap in r²SCAN is typically 20 to 30% too narrow, by our tests."], "structure": {"cell": {"a": 3.921, "b": 13.146, "c": 18.858}, "sites": [["K", "8f", 0, 0.0903, 0.1365], ["K", "8f", 0, 0.361, 0.0442], ["Ba", "4c", 0, 0.8336, 0.25], ["H", "4a", 0, 0, 0], ["H", "4c", 0, 0.2022, 0.25], ["H", "8f", 0, 0.2672, 0.5987], ["H", "8f", 0, 0.4376, 0.1732]], "relaxed_in": "r²SCAN", "starting_structure": "a calculated one from the Alexandria database"}, "values": {"refractive_index_at_long_wavelengths": 1.65, "electronic_permittivity": 2.74, "refractive_index_at_589_nm": 1.7, "refractive_index_at_589_nm_by_polarisation": {"along a": 1.72, "along b": 1.7, "along c": 1.69}, "birefringence_at_long_wavelengths": 0.026, "birefringence_at_589_nm": 0.029, "abbe_number": 18, "onset_of_direct_absorption_at_1_per_μm_eV": 3.93, "onset_above_band_gap_eV": 0.05, "onset_of_direct_absorption_at_10_per_μm_eV": 4.66, "direct_absorption_at_589_nm_per_μm": 0, "efficiency_of_an_ideal_solar_cell_0.5_μm_thick_by_direct_absorption_percent": 0.1}, "ground_state": {"method": "r²SCAN", "program": "dft", "energy_above_hull_meV_per_atom": 40, "magnetic_order": "none"}, "notes_on_the_results": {"notes": ["Every transition is moved up by 0.63 eV, which makes the least direct gap 3.90 eV, as in HSE06. The band gap in HSE06 is 3.87 eV, and without phonons nothing is absorbed between the two.", "The transition across r²SCAN's least direct gap, at Γ, is allowed: its Kane energy 2|p|²/m is 1.49 eV, as a mean over polarisations (0.00 along a, 4.5 along b and 0.00 along c). That is summed over the 2 transitions within about 0.03 eV of the lowest.", "Some polarisation reaches 1 per μm at 3.90 eV, and at 4.60 eV all of them do, a spread of 0.70 eV. By axis, it is first reached at 4.53 eV along a, 3.90 eV along b and 4.60 eV along c.", "Up to 11 eV, the mean ε₂, smoothed by 0.1 eV, has a peak of 4.2 at 5.5 eV."]}, "run_times": {"this_property": ["HSE06 single point with band energies (22 atoms, 15 k-points, bands at 5 k-points): 19 s on 16 vCPUs (Intel Xeon).", "r²SCAN single point with independent-particle optics (22 atoms, 40 k-points, 20-point k-mesh for the optics, 153 bands, k·p interpolation between the k-points): 65 s on 4 vCPUs (Intel Xeon).", "r²SCAN single point with independent-particle optics (22 atoms, 40 k-points, 1 k-point for the optics, 52 empty bands): 20 s on 4 vCPUs (Intel Xeon).", "Together these used 11 vCPU-minutes."]}}